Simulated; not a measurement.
{"formula": "Ca3Au2Sn", "space_group": "P4/mmm", "property": "orbital make-up of the electronic states", "method": {"name": "r²SCAN, with Löwdin's projections of the states", "program": "our DFT code", "known_error": "In our tests on 61 crystals, our DFT code and VASP agreed within 0.05 eV on a centre and 1 point on a share nine times in ten, but another choice of orbitals often changes a share by 10 to 60% of itself, and typically moves a centre by 0.1 eV, or by 0.3 for an early metal's d and 0.7 for a metal's p."}, "notes": ["Our DFT code projects the states on free atoms' orbitals, made orthogonal by Löwdin's method, and our own script averages over energy, so counts and shares are approximate.", "A shell's centre is the mean energy of the middle 80% of its filled states, over all its element's atoms, and its marks are the means around their 10% and 90% points. Its count includes its share of the bonds, so a formally empty shell has one too.", "Energies are from the Fermi level, and states are counted down to −12 eV, or −17 for Sn 5s and Sn 5p. A shell may have gaps between its marks, so its centre is a mean and needn't be a level. Weight in a distant band can pull a mark far out, and the centre too.", "Densities of states are of both spins, and are converged to about 5%, except beside narrow peaks and in dips. Those at the Fermi level are averaged over about 0.1 eV, so beside a steep edge they take in its tail.", "The rest of the states lies in shells that aren't named, such as most elements' outer s, or in no orbital, as between the atoms. Most metals' empty p shells aren't projected on, so their neighbours' counts and shares take in part of that weight.", "The empty d shell of Ca is projected on for the shares, and not for the counts.", "The d shell of Ca is wide enough to take in part of the neighbours' states, so its weight at the Fermi level can be too high.", "These states are calculated without spin–orbit coupling, which would split Au 5d and Sn 5p."], "values": {"filled_shells": {"Au 5d": {"electrons_per_atom": 9.8, "centre_eV": -4.68, "lower_mark_eV": -5.1, "upper_mark_eV": -4.1}, "Sn 5s": {"electrons_per_atom": 1.7, "centre_eV": -7.09, "lower_mark_eV": -8.5, "upper_mark_eV": -3.5}, "Sn 5p": {"electrons_per_atom": 3.5, "centre_eV": -1.9, "lower_mark_eV": -4.4, "upper_mark_eV": -0.6}}, "states_at_the_fermi_level_per_eV_per_atom": 0.44, "mean_states_per_eV_per_atom_in_ranges_from_the_fermi_level": {"−1.5 to 0 eV": 0.41, "−0.3 to 0 eV": 0.47, "0 to 0.3 eV": 0.46, "0 to 1.5 eV": 0.48}, "shares_at_the_fermi_level_percent": {"Ca 3d": 44, "Sn 5p": 14, "Au 5d": 3, "Sn 5s": 1, "the rest": 38}, "states_at_the_fermi_level_per_eV_per_atom_of_its_element": {"Ca 3d": 0.39, "Au 5d": 0.037, "Sn 5s": 0.035, "Sn 5p": 0.38}}, "structure": {"cell": {"a": 3.617, "c": 11.437}, "sites": [["Ca", "1a", 0, 0, 0], ["Ca", "2g", 0, 0, 0.3158], ["Au", "2h", 0.5, 0.5, 0.1592], ["Sn", "1d", 0.5, 0.5, 0.5]], "relaxed_in": "r²SCAN", "starting_structure": "a calculated one from the Alexandria database"}, "ground_state": {"method": "r²SCAN", "program": "our DFT code", "energy_above_hull_meV_per_atom": 35, "magnetic_order": "none"}, "notes_on_the_results": {"notes": ["Within 1.5 eV of the Fermi level the density of states, per eV and atom and averaged over about 0.1 eV, is highest (0.53) at +0.95 eV. Within 1.5 eV of the Fermi level it is lowest (0.34) at −0.50 eV."]}, "run_times": {"this_property": ["Our DFT code, r²SCAN single point with density of states, 2 runs (6 atoms, 300 k-points, 1,944-point k-mesh for the density of states): 30 to 33 s each on 4 vCPUs (AMD EPYC).", "Of these, the runs added for the analysis of the shells (methods run: r²SCAN) used 2.0 vCPU-minutes.", "Of these, the runs added for the analysis of the Fermi level (methods run: r²SCAN) used 2.2 vCPU-minutes.", "A calculation may also rest on runs that weren't added for it."]}}